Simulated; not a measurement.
{"formula": "Hf2Be17", "space_group": "P6_3/mmc", "property": "orbital make-up of the electronic states", "method": {"name": "r²SCAN, with Löwdin's projections of the states", "program": "our DFT code", "known_error": "In our tests on 61 crystals, our DFT code and VASP agreed within 0.05 eV on a centre and 1 point on a share nine times in ten, but another choice of orbitals often changes a share by 10 to 60% of itself, and typically moves a centre by 0.1 eV, or by 0.3 for an early metal's d and 0.7 for a metal's p."}, "notes": ["Our DFT code projects the states on free atoms' orbitals, made orthogonal by Löwdin's method, and our own script averages over energy, so counts and shares are approximate.", "A shell's centre is the mean energy of the middle 80% of its filled states, over all its element's atoms, and its marks are the means around their 10% and 90% points. Its count includes its share of the bonds, so a formally empty shell has one too.", "Energies are from the Fermi level, and states are counted down to −17 eV. A shell may have gaps between its marks, so its centre is a mean and needn't be a level. Weight in a distant band can pull a mark far out, and the centre too.", "Densities of states are of both spins, and are converged to about 5%, except beside narrow peaks and in dips. Those at the Fermi level are averaged over about 0.1 eV, so beside a steep edge they take in its tail.", "These states are calculated without spin–orbit coupling, which would split Hf 5d."], "caution": "Some of these results are doubtful; see the notes after them.", "values": {"filled_shells": {"Hf 5d": {"electrons_per_atom": 2.9, "centre_eV": -2.37, "lower_mark_eV": -5.8, "upper_mark_eV": -0.6}}, "states_at_the_fermi_level_per_eV_per_atom": 0.13, "mean_states_per_eV_per_atom_in_ranges_from_the_fermi_level": {"−1.5 to 0 eV": 0.22, "−0.3 to 0 eV": 0.16, "0 to 0.3 eV": 0.12, "0 to 1.5 eV": 0.14}, "shares_at_the_fermi_level_percent": {"Hf 5d": 30, "the rest": 70}, "states_at_the_fermi_level_per_eV_per_atom_of_its_element": {"Hf 5d": 0.38}}, "structure": {"cell": {"a": 7.461, "c": 7.278}, "sites": [["Hf", "2b", 0, 0, 0.25], ["Hf", "2c", "1/3", "2/3", 0.25], ["Be", "4f", "1/3", "2/3", 0.6057], ["Be", "6g", 0.5, 0, 0], ["Be", "12j", 0.3775, 0.0459, 0.25], ["Be", "12k", 0.165, 0.33, 0.0127]], "relaxed_in": "r²SCAN", "starting_structure": "a calculated one from the Materials Project"}, "ground_state": {"method": "r²SCAN", "program": "our DFT code", "energy_above_hull_meV_per_atom": 0, "magnetic_order": "none"}, "notes_on_the_results": {"notes": ["Within 1.5 eV of the Fermi level the density of states, per eV and atom and averaged over about 0.1 eV, is highest (0.31) at −1.45 eV. Within 1.5 eV of the Fermi level it is lowest (0.096) at +0.35 eV.", "The rest of the states lies in shells that aren't named, such as most elements' outer s, or in no orbital, as between the atoms. At the Fermi level it is so large that the named shells are a poor description. Most metals' empty p shells aren't projected on, so their neighbours' counts and shares take in part of that weight."]}, "run_times": {"this_property": ["Our DFT code, r²SCAN single point with density of states (38 atoms, 180 k-points, 900-point k-mesh for the density of states): 24 s on 16 vCPUs (AMD EPYC)."]}}